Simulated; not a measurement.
{"formula": "ZnGa2SeS3", "space_group": "P1", "property": "spin–orbit splittings at the band edges", "method": {"name": "r²SCAN with spin–orbit coupling", "program": "dft", "known_error": "In our tests on 11 semiconductors with no atom heavier than tellurium, r²SCAN's split-off energies were typically 5% under the measured ones (in Carrier and Wei, arXiv:cond-mat/0403409), while its gaps are usually too narrow, and its spin splittings have had only one test against measurement (Sakano et al., arXiv:1205.3005)."}, "notes": ["The bands, and so the gap, were made self-consistent with spin–orbit coupling, with no atom moved.", "The remaining notes are on the crystal's structure and ground state.", "The gap in r²SCAN is typically 20 to 30% too narrow, by our tests."], "structure": {"cell": {"a": 5.367, "b": 5.395, "c": 6.439, "alpha": 113.85, "beta": 113.92, "gamma": 90.7}, "sites": [["Zn", "1a", 0, 0, 0], ["Ga", "1a", 0.5099, 0.4934, 0.0032], ["Ga", "1a", 0.7643, 0.2554, 0.5097], ["Se", "1a", 0.3805, 0.8648, 0.2775], ["S", "1a", 0.1361, 0.1239, 0.7465], ["S", "1a", 0.6237, 0.6164, 0.7463], ["S", "1a", 0.8846, 0.3821, 0.2589]], "relaxed_in": "r²SCAN", "starting_structure": "a calculated one from the Open Quantum Materials Database"}, "values": {"r²SCAN_gap_without_the_coupling_eV": 2.6, "r²SCAN_gap_with_the_coupling_eV": 2.57, "valence_top_at": "Γ", "conduction_bottom_at": "Γ", "valence_split_off_energy_eV": 0.16, "valence_spin_splitting_meV": 0, "valence_spin_splitting_coefficient_α_eV_Å": 0.1, "conduction_spin_splitting_meV": 0, "conduction_spin_splitting_coefficient_α_eV_Å": 0.1}, "ground_state": {"method": "r²SCAN", "program": "dft", "energy_above_hull_meV_per_atom": 4, "magnetic_order": "none"}, "notes_on_the_results": {"notes": ["Without the coupling, the valence edge at Γ has three levels within 136 meV. With it, the second pair of levels there lies 108 meV lower than the first, and the third 240 meV lower. That fits one threefold level which the crystal field has split, with a split-off energy of 160 meV, though the levels' orbitals weren't examined.", "Without the coupling, the conduction edge isn't a threefold level that lies clear of the other bands, so it gets no split-off energy.", "Spins at the valence edge: the band's two branches lie within 1 meV of each other. Near Γ they part by 2αk, with a linear coefficient α of 0.10 eV Å roughly along [1 3 1], 0.07 roughly along [3 −1 1], and next to nothing at right angles to both. The spins circle round the point at right angles to k, in Rashba's pattern. Their component along any one axis makes up at most 64% of their squared length, with each direction of k weighted by its splitting squared. Rashba's pattern makes up 93% of the spins' squared length, with the same weights.", "Spins at the conduction edge: the band's two branches lie within 1 meV of each other. Near Γ they part by 2αk, with a linear coefficient α of 0.10 eV Å roughly along [3 −3 1], 0.08 roughly along [2 3 3], and next to nothing at right angles to both. The spins circle round the point at right angles to k, in Rashba's pattern. Their component along any one axis makes up at most 60% of their squared length, with each direction of k weighted by its splitting squared. Rashba's pattern makes up 99% of the spins' squared length, with the same weights."]}, "run_times": {"this_property": ["r²SCAN+SOC single point with band energies (7 atoms, 72 k-points, with a search for the band edges over many further k-points): 25 s on 16 vCPUs (AMD EPYC)."]}}